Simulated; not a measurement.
{"film": "amorphous In–Ga–Zn oxide (In:Ga:Zn = 1:3:6)", "defect": "a proton", "series": "Protons in whole cells of amorphous In–Ga–Zn oxides, from film to film", "method": "Plane-wave PAW DFT in our DFT code, at the one k-point (¼, ¼, ¼) and at the film's own fixed lattice. r²SCAN found the structures, with the middle of a smooth cutoff at 330 eV in the searches and then at 540 eV. HSE06, DD-PBE0 and HISS are single points at those structures, at 510 eV. DD-PBE0 has 1/ε∞ = 0.288 of exact exchange, by the film's calculated ε∞, and HISS is a double range-separated hybrid. An even number of electrons was relaxed without spin, and then tested for a lower magnetic state in r²SCAN, but not in the hybrids. \"HSE06, relaxed\" has each structure converged again in HSE06. The search alone was at the k-point (½, ½, ½). A site is named by the metals about its O in the perfect film. The proton was relaxed from three starts on every O, and from more on the lower ones, with no anneal of the film. The hydride was relaxed in holes throughout the cell, and again about the lowest. A minimum or a hop wasn't kept if its atoms that move over 0.5 Å are 20 or more, and form a chain across the cell, and so join their own images. A glass can relax for good when it's disturbed. So at low or limiting minima the defect was undone and the film relaxed, and any gain of over 0.05 eV was added back there, and at each minimum that is nearer to that film than to the first. That test can miss a gain, so a low site may still owe some of its depth to one. It can also find a gain that a form hadn't taken, which puts that form too high. At −1, H was also searched throughout the cell as a hydroxyl beside two electrons that metals trap, mostly by drawing two metals together as the O between them made way. That search was at (¼, ¼, ¼), and passed over any form whose undoing left the glass itself lower. Each such form has its own correction for images. It had no hops, so how fast it arises is unknown. Hops between those minima were then tried in rounds, the likeliest to carry the flow first, by nudged elastic bands or from guessed saddles, and each saddle was converged and relaxed down both sides. It gets the lesser of their gains, and lies no lower than either. A converged elastic band also joins its own ends, at its top, and a low one that failed to was run longer, with twice the images. A band can step over a narrow saddle or a gain, or pass through a minimum or a hop that spans the cell, and so may join its ends too low. The search paired only minima whose O lie within 3.5 Å in the perfect film, and tried at most two hops between two O. But the film can shift two O together, so a last stage also allowed pairs whose O lie further apart, and any hop that was guessed to be low. It tried those that were likely to lower the way across, in up to six rounds. The long-range barrier is the top of the lowest way that was found from a site to its own periodic image, over the cell's lowest site, without the zero-point energy. The diffusivity D is that of one defect in equilibrium on the whole periodic network, as the mean of three axes. The search aims at the lowest way in any direction, so D is often that of one channel, which repeats from cell to cell. Rates are from harmonic transition-state theory with quantum modes and no thermal expansion, times Skodje and Truhlar's tunnelling factor for a parabolic barrier. A prefactor is one saddle's rate divided by exp(−barrier/kT), so it includes the zero-point energy, which the barrier leaves out. Every method's rate has r²SCAN's prefactor, in which any other mode within 15 cm⁻¹ of zero counts as 15. The modes are the whole cell's, at the search's settings. A site's share of the time includes its vibrations' free energy, and a rate from the lowest site counts only for that site's share. Only the sites and saddles that matter most were converged at 540 eV, and have their own hybrids and modes. The rest keep the search's energies, moved as those moved on average, though a hybrid can reorder them by a few tenths of an eV. A linear fit of ours, of the hybrids' energies to interatomic distances, then picked any further minima of charge +1 that a hybrid might put under the lowest, and up to three of those were converged too. One was passed over if it lay in another relaxed film, or if its own or a neighbour's undoing showed a gain in r²SCAN, or by that fit one of over half its depth in a hybrid. No value is the fit's. It also picked saddles to converge, where their assumed heights made a hybrid's way across seem too low or too high. A step's free energy is never taken as lower than that of either end. Where unconverged minima more than halved D in that way, the weightiest were converged too. A missed hop would make D too low, and a missed deeper site too high. A real film also has rarer and deeper sites than one cell, and other defects that trap, so fewer defects should move more slowly there. A formation energy has the Fermi level at the same method's conduction edge, with the atoms at rest, counts O from ½O₂ and H from ½H₂, and has Kumagai and Oba's correction for a charge's images, as the mean over the cell's converged structures at that charge. The level is the Fermi level at which the lowest forms that were found at the two charges tie, wherever they lie in the cell. It's counted from that edge, so one in the gap is negative. D at the edge is for the Fermi level at the conduction edge, if the proton freely becomes the cell's lowest hydride or, where that was searched, its lowest hydroxyl beside two trapped electrons, which are assumed not to move. It counts H's own three modes in each. A hydride can in fact hop, which may raise it by several decades where the (+1/−1) level is in the gap, while a lower form at −1 would lower it. In, Ga and Zn count as bonded to O within 2.65, 2.35 and 2.5 Å, and to H within 2.45, 2.2 and 2.25. A bond to O is broken or made if it passes that by 0.15 Å on both sides.", "film's_making": "The film is modelled by 8 cubic, periodic and stoichiometric cells of 154 atoms, with no surface and no hydrogen of their own. A learned potential cooled each from a melt, at 10 K/ps from 1,900 to 700 K, at no pressure. r²SCAN relaxed the cells to zero pressure, though a cube keeps a shear stress of about 1 GPa, and aged them: it put a vacancy (neutral, and +2) or a proton at each O, or a hydride beside each metal atom, relaxed, undid that and relaxed again, and kept any form that was over 0.04 eV lower with no O–O or metal–metal bond. A wider search can still find lower ones. A sputtered or ALD film isn't made so, and its structure may differ.", "known_errors": "In six cells of different compositions, r²SCAN's search went on with more starts at every O and about 70% more hops, but within its limits on which minima it pairs. That moved the barrier by at most 0.04 eV (3%), and D at 300 °C by at most 0.4 of a decade. An anneal by a learned potential, of 32 ps at up to 900 K, then led to a deeper site in two, by 0.12 and 0.18 eV (9 and 15% of the barrier, and about a decade in D), or in all six, by up to 0.5, if changes that span the cell count. In 14 cells the lowest site and the two weightiest saddles were converged again in a cell eight times as large, in r²SCAN at the lower cutoff and with no new search. The heights of 27 saddles moved by 0.12 eV (root mean square; 9% of the mean barrier), and by up to 0.3, while 1 didn't converge. None of those cells was of lowered density. Some of a site's depth in a hybrid may be a gain of the film's that r²SCAN lacks. The remaining tests were of single hops in such films. At the full cutoff and with opposite finite differences, 12 hops' r²SCAN prefactors moved by 0.08 of a decade (root mean square; 20%), but the harmonic approximation itself wasn't tested. At the same structures, 31 r²SCAN barriers differed in VASP by 0.05 eV (root mean square; 6%). Against the RPA at the same structures, 36 barriers of defects with H were on average 12% lower in r²SCAN, and 7 to 8% in HSE06 and DD-PBE0, while HISS's scattered by 12%. For 24 of bare vacancies, the root mean square difference was 5% in HSE06 and DD-PBE0, 10% in r²SCAN and 14% in HISS.", "lab_check": "For H⁺ in crystalline In₂O₃, HSE06's diffusivity at 450 °C was 6 times the measured one, within our bar of 30 times, but its activation energy was 44% (0.21 eV) too high, which misses our bar of 25%. In amorphous InGaZnO₄, HSE06's diffusivity (a geometric mean of eight cells) was off from four measured ones by a factor of 12 (from the logarithms' root mean square), within the bar of 30, being about 12 times too low at 100 °C and 19 times too high at 400. Its activation energy was 54% (0.44 eV) over the slope through those four, which misses the bar of 25%, and the other methods' were 46 to 68% over. The search was widened after the first comparison, in which HSE06 had a factor of 14 and 61%. The four are from one study, by way of a later paper's figure, of films rich in H whose ratio we took to be 1:1:1, and don't lie on one line: deuterium's slope up to 200 °C is 0.89 eV, and H's from 300 °C is 1.29. In crystalline ZnO, where we set no bar as measured slopes disagree, HSE06's diffusivity at 300 °C was about 85 times two measured ones, which traps may lower. Models of films' anneals and transistors' drift that were built on like calculations have missed their tests against measurements.", "cell": {"name": "cell 4", "atoms": "In7 Ga21 Zn42 O84", "side_Å": 12.47, "film's_density_g/cm³": 5.44, "defects_per_cm³": "5e+20"}, "search": "384 relaxations and 371 tried hops (11 of them in the last stage) gave 318 minima and 265 saddles that were kept. Of those, 8 sites and 8 tops were converged at 540 eV and kept, which in r²SCAN at 300 °C have 83% of the defect's time and 43% of the resistance. The main ones are given.", "lowest_sites": [{"site": "O 129 (GaZn3)", "hydrogen": [{"nearest_O_Å": 1.016, "next_O_Å": 1.54, "between_those_O_Å": 2.53, "nearest_O's_metals": "Ga at 1.85 Å (4 O), Zn at 2.09 Å (5 O)", "Bader_charge_e": 0.64}], "film's_change": {"furthest_move": "Zn by 0.95 Å", "move_over_0.5_Å": "5 Zn, 1 Ga and 6 O", "bonds_broken": "3 In–O, 3 Ga–O and 5 Zn–O", "bonds_made": "1 In–O, 1 Ga–O and 2 Zn–O"}, "over_the_lowest_eV": {"r²SCAN": 0.0, "HSE06": 0.0, "DD-PBE0": 0.0, "HISS": 0.0, "HSE06, relaxed": 0.0}, "share_of_the_defect's_time_in_r²SCAN": {"100 °C": "25%", "400 °C": "8%"}}, {"site": "O 71 (InZn3)", "hydrogen": [{"nearest_O_Å": 0.968, "next_O_Å": 2.52, "between_those_O_Å": 2.94, "nearest_O's_metals": "Zn at 2.10 Å (5 O), In at 2.12 Å (5 O), Zn at 2.19 Å (5 O)", "Bader_charge_e": 0.57}], "film's_change": {"furthest_move": "Zn by 1.46 Å", "move_over_0.5_Å": "3 Zn and 5 O", "bonds_broken": "1 In–O, 1 Ga–O and 3 Zn–O", "bonds_made": "1 In–O and 3 Zn–O"}, "over_the_lowest_eV": {"r²SCAN": 0.03, "HSE06": 0.05, "DD-PBE0": 0.03, "HISS": 0.05, "HSE06, relaxed": 0.05}, "share_of_the_defect's_time_in_r²SCAN": {"100 °C": "10%", "400 °C": "6%"}}], "lowest_way_across_in_r²SCAN": {"steps": 29, "sites": "O 89 (InGaZn2), O 72 (InGaZn2), O 112 (InGaZn2), O 147 (GaZn2), O 113 (GaZn3), O 95 (GaZn2), O 126 (GaZn2), O 127 (InGaZn2), O 97 (InZn2), O 106 (In2GaZn), O 91 (In2GaZn), O 133 (InGaZn), O 89 (InGaZn2)"}, "limiting_steps": [{"step": "the proton moves to another O", "top": "a saddle", "sites": ["InGaZn2", "InGaZn2"], "H_moves_Å": 1.38, "film's_change": {"furthest_move": "In by 0.46 Å", "bonds_broken": "1 In–O"}, "hydrogen": [{"nearest_O_Å": 1.205, "next_O_Å": 1.25, "between_those_O_Å": 2.45, "nearest_O's_metals": "Ga at 1.90 Å (4 O), Zn at 2.00 Å (4 O), Zn at 2.17 Å (5 O)", "Bader_charge_e": 0.6}], "atoms_within_3.5_Å_of_the_moving_H_xyz": "H 0.00 0.00 0.00; O 1.14 0.09 -0.37; O -1.23 -0.16 0.18; In -1.22 0.75 -1.81; Ga 1.63 -1.68 0.10; Zn 1.49 0.74 1.68; O 1.11 -1.32 1.79; Zn -1.30 -2.18 0.09; O -0.61 2.53 -0.76; O 0.31 -2.70 -0.81; Zn 1.79 0.50 -2.22; Zn -1.29 2.36 1.09; Ga -2.28 -0.31 1.91; O 0.14 1.97 2.27; O -1.52 -1.14 -2.77; O -1.76 -2.12 1.94; O 0.29 1.26 -3.19", "imaginary_wavenumber_cm⁻¹": 896, "over_the_lowest_site_eV": {"r²SCAN": 0.99, "HSE06": 1.12, "DD-PBE0": 1.15, "HISS": 1.29, "HSE06, relaxed": 1.12}, "prefactor_from_r²SCAN's_lowest_site_THz": {"100 °C": 380.0, "200 °C": 190.0, "300 °C": 130.0, "400 °C": 99.0}, "share_of_the_network's_resistance_in_r²SCAN": {"100 °C": "19%", "400 °C": "15%"}}, {"step": "the proton turns on its O", "top": "a saddle", "sites": ["InGaZn"], "H_moves_Å": 2.4, "film's_change": {"furthest_move": "O by 0.51 Å", "move_over_0.5_Å": "1 O"}, "hydrogen": [{"nearest_O_Å": 0.963, "next_O_Å": 2.17, "between_those_O_Å": 2.92, "nearest_O's_metals": "Ga at 1.88 Å (5 O), In at 2.19 Å (5 O)", "Bader_charge_e": 0.56}], "atoms_within_3.5_Å_of_the_moving_H_xyz": "H 0.00 0.00 0.00; O 0.44 -0.86 -0.01; Zn 0.55 1.33 -1.46; O -1.34 1.01 -1.38; Ga -0.72 -1.93 1.00; O 0.31 1.69 1.66; O -2.38 -1.19 0.47; Ga -2.68 0.52 -0.13; In 1.93 -1.79 -1.33; O 1.78 0.17 -2.40; O -0.82 -1.19 2.77; O 1.83 2.54 -0.64; Ga 1.88 2.52 1.24; O 0.99 -2.81 1.64; Ga -1.39 2.45 2.04", "imaginary_wavenumber_cm⁻¹": 637, "over_the_lowest_site_eV": {"r²SCAN": 1.03, "HSE06": 1.11, "DD-PBE0": 1.13, "HISS": 1.23, "HSE06, relaxed": 1.12}, "prefactor_from_r²SCAN's_lowest_site_THz": {"100 °C": 480.0, "200 °C": 440.0, "300 °C": 440.0, "400 °C": 450.0}, "share_of_the_network's_resistance_in_r²SCAN": {"100 °C": "16%", "400 °C": "9%"}}, {"step": "the proton moves to another O", "top": "a saddle", "sites": ["InGaZn", "InGaZn2"], "H_moves_Å": 1.7, "film's_change": {"furthest_move": "Ga by 0.41 Å", "bonds_broken": "1 Ga–O"}, "hydrogen": [{"nearest_O_Å": 1.139, "next_O_Å": 1.31, "between_those_O_Å": 2.41, "nearest_O's_metals": "Ga at 1.88 Å (4 O), Zn at 2.11 Å (4 O), In at 2.25 Å (5 O)", "Bader_charge_e": 0.59}], "atoms_within_3.5_Å_of_the_moving_H_xyz": "H 0.00 0.00 0.00; O -0.47 0.68 -0.78; O 0.22 -1.02 0.79; Ga -1.99 -0.09 0.01; Zn 1.82 -0.04 1.26; In 1.11 -0.18 -2.13; O 2.42 0.31 -0.57; O -1.83 0.46 1.82; O -2.14 -1.92 -0.30; Zn -0.78 -1.24 2.52; In -0.19 -2.94 -0.10; Zn -0.48 2.57 -1.72; O 1.07 -2.37 -1.77; O 1.32 1.25 2.68", "imaginary_wavenumber_cm⁻¹": 676, "over_the_lowest_site_eV": {"r²SCAN": 1.03, "HSE06": 1.13, "DD-PBE0": 1.16, "HISS": 1.32, "HSE06, relaxed": 1.12}, "prefactor_from_r²SCAN's_lowest_site_THz": {"100 °C": 1800.0, "200 °C": 840.0, "300 °C": 540.0, "400 °C": 410.0}, "share_of_the_network's_resistance_in_r²SCAN": {"100 °C": "11%", "400 °C": "9%"}, "sets_the_barrier_in": ["r²SCAN"]}, {"step": "the proton moves to another O", "top": "a saddle", "sites": ["InGaZn2", "In2GaZn"], "H_moves_Å": 1.56, "film's_change": {"furthest_move": "O by 0.50 Å", "bonds_made": "1 Ga–O and 1 Zn–O"}, "hydrogen": [{"nearest_O_Å": 1.192, "next_O_Å": 1.24, "between_those_O_Å": 2.42, "nearest_O's_metals": "Ga at 1.94 Å (4 O), In at 2.18 Å (5 O), In at 2.33 Å (6 O)", "Bader_charge_e": 0.6}], "atoms_within_3.5_Å_of_the_moving_H_xyz": "H 0.00 0.00 0.00; O -0.88 0.80 0.09; O 0.86 -0.84 -0.31; Ga -1.10 0.25 -1.76; Zn 0.22 -1.67 1.39; Zn 2.47 0.24 -0.39; O -1.65 -1.33 1.71; O 0.30 1.10 -2.50; O -1.29 -1.61 -1.89; In 0.18 2.54 1.22; O 2.15 1.51 1.11; In -2.77 0.51 1.14; In 0.59 -2.64 -1.57; Zn -2.29 -2.39 -0.12; O 1.78 -1.59 2.42; O -0.05 1.51 3.07; O -0.23 -3.45 0.33", "imaginary_wavenumber_cm⁻¹": 791, "over_the_lowest_site_eV": {"r²SCAN": 1.06, "HSE06": 1.18, "DD-PBE0": 1.21, "HISS": 1.36, "HSE06, relaxed": 1.17}, "prefactor_from_r²SCAN's_lowest_site_THz": {"100 °C": 3500.0, "200 °C": 1800.0, "300 °C": 1200.0, "400 °C": 900.0}, "share_of_the_network's_resistance_in_r²SCAN": {"100 °C": "1%", "400 °C": "2%"}, "sets_the_barrier_in": ["HISS"]}, {"step": "the film rearranges about the defect", "top": "a saddle", "sites": ["In2GaZn"], "H_moves_Å": 0.97, "film's_change": {"furthest_move": "O by 1.15 Å", "move_over_0.5_Å": "1 O, 1 Ga and 1 Zn", "bonds_broken": "1 Ga–O and 2 Zn–O", "bonds_made": "1 Ga–O and 2 Zn–O"}, "hydrogen": [{"nearest_O_Å": 0.967, "next_O_Å": 2.07, "between_those_O_Å": 2.72, "nearest_O's_metals": "In at 2.13 Å (5 O), In at 2.27 Å (6 O)", "Bader_charge_e": 0.56}], "atoms_within_3.5_Å_of_the_moving_H_xyz": "H 0.00 0.00 0.00; O 0.32 -0.52 0.75; O -1.03 -0.82 -1.59; Ga 0.63 -1.62 -1.70; In -1.55 -1.24 1.49; In 1.61 1.12 1.65; O -0.29 1.96 1.80; O 1.44 2.26 -0.18; Ga -1.43 0.91 -2.13; O 1.96 -0.33 -1.97; O -1.56 2.35 -0.99; Ga -0.42 2.96 0.30; O 2.05 -2.43 -0.52; O -3.01 0.18 1.13; Zn 1.47 -2.90 1.26; Zn 3.34 -0.94 -0.41", "imaginary_wavenumber_cm⁻¹": 105, "over_the_lowest_site_eV": {"r²SCAN": 1.07, "HSE06": 1.15, "DD-PBE0": 1.2, "HISS": 1.42, "HSE06, relaxed": 1.15}, "prefactor_from_r²SCAN's_lowest_site_THz": {"100 °C": 210.0, "200 °C": 190.0, "300 °C": 180.0, "400 °C": 180.0}, "share_of_the_network's_resistance_in_r²SCAN": {"100 °C": "0%", "400 °C": "0%"}, "sets_the_barrier_in": ["HSE06", "DD-PBE0", "HSE06, relaxed"]}], "long-range_barrier_eV": {"r²SCAN": 1.03, "HSE06": 1.15, "DD-PBE0": 1.21, "HISS": 1.36, "HSE06, relaxed": 1.15}, "its_range_across_methods": {"eV": 0.32, "percent_of_their_mean": 27}, "that_barrier_plus_the_lowest_site's_formation_energy_eV": {"r²SCAN": 0.16, "HSE06": 0.41, "DD-PBE0": 0.88, "HISS": 0.78, "HSE06, relaxed": 0.47}, "level_(+1/−1)_between_the_lowest_forms,_with_H⁻_alone_at_−1,_from_the_conduction_edge_eV": {"r²SCAN": 0.41, "HSE06": 0.19, "DD-PBE0": -0.27, "HISS": -0.21, "HSE06, relaxed": 0.15}, "that_level_with_the_lower_of_H⁻_and_a_hydroxyl_beside_two_trapped_electrons_eV": {"r²SCAN": 0.13, "HSE06": -0.15, "DD-PBE0": -0.59, "HISS": -0.48, "HSE06, relaxed": -0.19}, "methods_agree_on_that_one's_sign": false, "note_on_it": "In r²SCAN it rests on a shallow trap, whose electrons the band may take in a larger cell.", "diffusivity": {"100 °C": {"log10_of_D_in_cm²/s": {"r²SCAN": -13.8, "HSE06": -14.7, "DD-PBE0": -15.2, "HISS": -17.0, "HSE06, relaxed": -14.7}, "range_in_decades": 3.2, "log10_of_D_at_the_edge": {"r²SCAN": -13.8, "HSE06": -18.4, "DD-PBE0": -30.7, "HISS": -29.5, "HSE06, relaxed": -19.4}, "proton's_over_deuteron's_in_r²SCAN": 1.8}, "200 °C": {"log10_of_D_in_cm²/s": {"r²SCAN": -11.3, "HSE06": -11.9, "DD-PBE0": -12.3, "HISS": -13.6, "HSE06, relaxed": -11.9}, "range_in_decades": 2.3, "log10_of_D_at_the_edge": {"r²SCAN": -11.3, "HSE06": -14.6, "DD-PBE0": -24.3, "HISS": -23.3, "HSE06, relaxed": -15.4}, "proton's_over_deuteron's_in_r²SCAN": 1.6}, "300 °C": {"log10_of_D_in_cm²/s": {"r²SCAN": -9.7, "HSE06": -10.1, "DD-PBE0": -10.4, "HISS": -11.4, "HSE06, relaxed": -10.1}, "range_in_decades": 1.8, "log10_of_D_at_the_edge": {"r²SCAN": -9.7}, "proton's_over_deuteron's_in_r²SCAN": 1.5}, "400 °C": {"log10_of_D_in_cm²/s": {"r²SCAN": -8.5, "HSE06": -8.8, "DD-PBE0": -9.1, "HISS": -9.9, "HSE06, relaxed": -8.9}, "range_in_decades": 1.4, "log10_of_D_at_the_edge": {"r²SCAN": -8.5, "HSE06": -10.3, "DD-PBE0": -17.1, "HISS": -16.4, "HSE06, relaxed": -10.8}, "proton's_over_deuteron's_in_r²SCAN": 1.4}}, "Arrhenius_fit_of_D": {"activation_energy_eV": {"r²SCAN": 0.88, "HSE06": 0.97, "DD-PBE0": 1.02, "HISS": 1.18, "HSE06, relaxed": 0.98}, "log10_of_D0_in_cm²/s": {"r²SCAN": -1.9, "HSE06": -1.5, "DD-PBE0": -1.4, "HISS": -1.1, "HSE06, relaxed": -1.5}}, "notes": ["The defect was undone at 50 minima of charge +1, and the film gained under 0.05 eV at each.", "The last stage ended with some hops still worth trying."], "run_times": ["rough r²SCAN relaxations of a search, in our DFT code, 13 runs (154 atoms): 38 to 155 s each on 8 vCPUs (AMD EPYC, Intel Xeon).", "rough r²SCAN searches for saddles, from guesses or nudged elastic bands, with their descents, in our DFT code, 119 runs (155 atoms): 27 to 155 s each on one H200.", "rough r²SCAN searches for saddles, from guesses or nudged elastic bands, with their descents, in our DFT code (155 atoms): 40 s on one H100.", "rough r²SCAN relaxations of a search, in our DFT code, 43 runs (154 atoms): 8 to 20 s each on one H200.", "rough r²SCAN nudged elastic bands with twice the images, and their saddles and descents, in our DFT code (155 atoms): 85 s on one H200.", "rough r²SCAN searches for saddles, from guesses or nudged elastic bands, with their descents, in our DFT code, 11 runs (155 atoms): 195 to 593 s each on 8 vCPUs (AMD EPYC, Intel Xeon).", "r²SCAN relaxation and single point, in our DFT code, 8 runs (155 atoms): 12 to 23 s each on one H200.", "single points in HSE06, DD-PBE0, HISS, with the search for lower states, in our DFT code, 15 runs (155 atoms): 36 to 68 s each on one H200.", "HSE06 relaxation and single point, in our DFT code, 8 runs (155 atoms): 19 to 36 s each on one H200.", "the whole cell's rough r²SCAN force constants, by finite differences, in our DFT code, 15 runs (155 atoms): 103 to 165 s each on one H200.", "r²SCAN saddle search and single point, in our DFT code, 7 runs (155 atoms): 13 to 22 s each on one H200.", "HSE06 saddle search and single point, in our DFT code, 7 runs (155 atoms): 24 to 45 s each on one H200.", "the molecule H₂ in each method, in our DFT code (2 atoms): 46 s on one H200.", "r²SCAN saddle search and single point, in our DFT code (155 atoms): 323 s on 8 vCPUs (Intel Xeon).", "single points in HSE06, DD-PBE0, HISS, with the search for lower states, in our DFT code (155 atoms): 39 s on one H100.", "HSE06 saddle search and single point, in our DFT code (155 atoms): 34 s on one H100.", "the whole cell's rough r²SCAN force constants, by finite differences, in our DFT code (155 atoms): 147 s on one H100."]}